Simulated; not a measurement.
{"formula": "SiC", "space_group": "P6_3mc", "property": "point defect", "of": {"defect": "P on Si's site", "site": ["Si", "2b", "1/3", "2/3", 0.3751]}, "method": {"name": "HSE06 supercell at one k-point, with the atoms relaxed from where r²SCAN left them after a search in PBEsol, and corrected for its size, with r²SCAN's changes of energy in a larger supercell of 304 atoms", "program": "VASP 6.6.1, with our DFT code for the band gap and the permittivities, and pydefect 0.10.1 for the correction", "known_error": "Twenty donors' levels were 0.13 eV from measured ones on average, but the eight deeper than 0.1 eV were 0.3 off and the worst 1.2; those tests had no larger supercell and no relaxation in the hybrid."}, "notes": ["Only the nearest neighbours are listed, so longer bonds may be left out. An element's sites are numbered in the order in which the structure lists them.", "The remaining notes are on the crystal's structure and ground state.", "The gap in r²SCAN is typically 20 to 30% too narrow, by our tests."], "caution": "Some of these results are doubtful; see the notes after them.", "values": {"host_band_gap_eV": 2.66, "stable_charges": [1, 0], "further_charges_may_be_stable": true, "transition_levels": [{"charges": "+1/0", "above_valence_band_eV": 2.6, "below_conduction_band_eV": 0.05, "kind": "shallow donor"}]}, "measured": ["Measured on SiC (4H, P63mc): defect level below the conduction band 93 meV (for P, donor).", "Measured on SiC (4H, P63mc): defect level below the conduction band 120 meV, or 0.12 eV (for P, donor, cubic Si site).", "Measured on SiC (4H, P63mc): defect level below the conduction band 60 meV (for P, donor, hexagonal site).", "Measured on SiC (4H, P63mc): defect level below the conduction band 120 meV (for P, donor, cubic site).", "Measured on SiC (6H, P63mc): defect level below the conduction band 80 meV, or 0.08 eV (for P, donor, hexagonal Si site)."], "structure": {"cell": {"a": 3.079, "c": 20.137}, "sites": [["Si", "2a", 0, 0, 0], ["Si", "2b", "1/3", "2/3", 0.1249], ["Si", "2b", "1/3", "2/3", 0.3751], ["Si", "2b", "1/3", "2/3", 0.75], ["C", "2a", 0, 0, 0.0938], ["C", "2b", "1/3", "2/3", 0.2186], ["C", "2b", "1/3", "2/3", 0.4688], ["C", "2b", "1/3", "2/3", 0.844]], "relaxed_in": "r²SCAN", "starting_structure": "a measured one from the Crystallography Open Database"}, "ground_state": {"method": "r²SCAN", "program": "our DFT code", "energy_above_hull_meV_per_atom": 0, "magnetic_order": "none"}, "notes_on_the_results": {"notes": ["Charges from +1 to −1 were calculated, in a supercell of 144 atoms whose images lie 9.2 Å apart. There, at one mean-value k-point, away from Γ, VASP relaxed 27 defect structures with PBEsol, and then, with r²SCAN, the best at each charge that the defect held. A relaxation stops, often at its first step in the second functional, once it is predicted to gain under 4 meV more in the first or 8 meV in the second, and that gain is counted. One that runs out of steps may have up to 50 meV left. The size correction (after Kumagai and Oba) uses a static permittivity of 9.8 to 10.1 by axis. Each of three sites of Si had its own search through the charges. The numbers here are for the site Si3, on which the defect costs least in r²SCAN, to within 0.05 eV, at a charge of +1. Of the four sites that Si has, only three were calculated.", "VASP then relaxed the perfect cell and two of the defect's structures in HSE06, on the same lattice. The perfect cell's atoms hardly moved. The valence-band top is the perfect cell's highest level, moved by r²SCAN's step from its k-point to the true top, and the gap of 2.7 eV is HSE06's by our DFT code.", "With r²SCAN, VASP also relaxed the states that are stable or nearly so in a larger supercell, of 304 atoms whose images lie 13.4 Å apart, and corrected them likewise. That changed their energies by −0.03 eV at +1. HSE06 wasn't run in that cell, and its energies at those charges are given the same changes.", "As the Fermi level rises through the gap, the defect's charge goes from +1 to 0. (+1/0) is shallow: no deeper state of its electron was found, and a hydrogen-like model with a calculated band mass of 0.38 free-electron masses binds it by roughly 0.053 eV. No negative state was found to be stable in the gap.", "Counting from the valence-band top, the study from r²SCAN's energies, in the same gap, has (+1/0) shallow, about 0.053 eV from the conduction-band bottom by a hydrogen-like model.", "At a charge of +1, it has 4 C at 1.82 Å, where Si had 4 C at 1.89 Å.", "The defect's own relaxation in HSE06 gained 0.00 eV at +1 and 0.01 eV at 0.", "At a charge of −1 the extra electrons spread widely from each of the search's usual starting structures that settled in PBEsol, whose conduction band lies too low. So four distorted starting structures were relaxed again at a k-point where that band lies 0.39 eV higher. None gave a settled structure with those electrons localised in the gap. A DX centre isn't ruled out.", "The levels on the other sites are only for information, and are from r²SCAN's energies in the first supercell, counted from HSE06's valence-band top. On Si2 it costs 0.03 eV more in mid-gap, and has (+1/0) shallow, about 0.053 eV from the conduction-band bottom by a hydrogen-like model. On Si4 it costs 0.07 eV more in mid-gap, and has (+1/0) shallow, about 0.053 eV from the conduction-band bottom by a hydrogen-like model.", "A shallow level's depth isn't the hybrid's own, since the model takes its mass and permittivity from the study in r²SCAN. HSE06 often makes so wide a gap too narrow, by a few tenths of an eV or, in the widest, by over 2 eV, so levels may lie further from one edge or both than is given, and one just inside the true gap may be missed.", "The remaining notes are on the crystal's structure and ground state.", "One structure of this formula that might lie lower, SiC (a second form in space group R3m, with 98 atoms in its primitive cell), went uncalculated, so the energy above the hull may be too low."]}, "run_times": {"this_property": ["Our DFT code, r²SCAN single point (16 atoms, 128 k-points): 8 s on 4 vCPUs (AMD EPYC).", "Our DFT code, HSE06 single point (16 atoms, 128 k-points): 29 s on 16 vCPUs (AMD EPYC).", "Our DFT code, r²SCAN single point with band energies (16 atoms, 200 k-points, bands at 4 k-points): 8 s on 4 vCPUs (AMD EPYC).", "Our DFT code, r²SCAN DFPT Γ-point phonons, permittivity and Born charges with their ground state (16 atoms, 128 k-points, further k-points of its own for the field's response): 30 s on 16 vCPUs (AMD EPYC).", "pydefect, finite-size charge corrections, 27 runs: 2 to 4 s each on 4 vCPUs (AMD EPYC), summing to 89 s.", "Its runs, timed or not, include those on the perfect crystal, and the semilocal search for the defect's structures."]}}